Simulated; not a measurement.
{"formula": "U2Mo", "space_group": "Fmmm", "property": "relaxed structure and formation energy", "method": {"name": "r²SCAN", "program": "dft", "known_error": "On compounds of Pa to Cm in our tests, with or without rVV10, it missed over 50 measured formation enthalpies by 0.07 to 0.08 eV per atom and 147 volumes by 2.2% on average."}, "notes": ["A learned potential took the relaxation's first steps, and DFT finished it. No distortion of lower symmetry was looked for, except any that an order of spins or orbitals brings, so the crystal may be unstable against one.", "The values with spin–orbit coupling rest on a further run, with no atom moved and the spins started along c. All the others leave it out. With Pa to Cm we haven't tested the coupling's effect on the formation energy, which can differ much between functionals.", "The hull is built from a list of measured and predicted phases of these elements, in the same method. Most of those were relaxed by a learned potential and then loosely by DFT, which in a few left the potential's cell as it was.", "In our tests the cohesive energies of 22 transition metals missed by 0.4 eV per atom on average, and a compound carries its elements' errors in proportion.", "In our tests the cohesive energies of Th to Cm missed by up to 1 eV per atom.", "The states at the Fermi level are averaged over about 0.1 eV.", "A real form can lie above another if it is made at high pressure or temperature. DFT can also misrank two forms, as r²SCAN puts rutile above anatase, and hcp Co above bcc.", "Uranium has no stable isotope, so this crystal is radioactive.", "DFT can miss strong correlation in the 5f bands of uranium, so the real states at the Fermi level may be quite different.", "r²SCAN can give a metal moments that are too large, or that the real one lacks, and can choose the wrong order."], "caution": "Some of these results are doubtful; see the notes after them.", "values": {"formation_energy_eV_per_atom": 0.088, "energy_above_hull_meV_per_atom": 88, "cohesive_energy_eV_per_atom": 5.43, "band_gap_eV": 0.0, "states_at_fermi_level_per_eV_per_atom": 1.53, "unenhanced_sommerfeld_coefficient_mJ_per_K2_per_mol_of_atoms": 3.6, "density_g_per_cm3": 16.81, "volume_Å3_per_atom": 18.84, "magnetic_order": "antiferromagnetic", "kind_of_order_is_decided_in_this_method": true, "net_moment_μB_per_formula_unit": 0.0, "formation_energy_with_spin_orbit_eV_per_atom": 0.052, "band_gap_with_spin_orbit_eV": 0.0, "states_at_fermi_level_with_spin_orbit_per_eV_per_atom": 1.6, "dimensions_of_bonding": 3, "is_polar": false, "nearest_neighbours_Å": {"U–U": 2.66, "U–Mo": 2.87}, "neighbours": {"U": "9 U (4 at 2.66 to 2.90 and 5 at 3.42 to 3.49 Å) and 5 Mo (2 at 2.87, 2 at 3.09 and 1 at 3.12 Å)", "Mo": "10 U (4 at 2.87, 4 at 3.09 and 2 at 3.12 Å) and 4 Mo at 3.42 Å"}, "lowest_mixture_of_other_formulas": [{"formula": "U", "share_of_atoms": 0.667}, {"formula": "Mo", "share_of_atoms": 0.333}], "energy_above_that_mixture_meV_per_atom": 88}, "structure": {"cell": {"a": 4.555, "b": 5.1, "c": 9.73}, "sites": [["U", "8i", 0, 0, 0.3208], ["Mo", "4a", 0, 0, 0]], "relaxed_in": "r²SCAN", "before_relaxation": {"source": "a measured one from the Crystallography Open Database", "space_group": "I4/mmm", "cell": {"a": 3.427, "c": 9.834}, "sites": [["U", "4e", 0, 0, 0.328], ["Mo", "2a", 0, 0, 0]]}}, "measured": ["Measured at an unlisted temperature, in space group I4/mmm: a = 3.427 Å and c = 9.834 Å (Halteman, Acta Crystallographica 10, 166, 1957; COD 2310210). The relaxed volume is 2.1% smaller. The relaxed crystal is less symmetric than the measured one: its cell's shape differs by strains of up to 5.8%, and its atoms are displaced by up to 0.07 Å."], "notes_on_the_results": {"notes": ["The crystal's relaxation began in space group I4/mmm with 3 atoms in the primitive cell, and didn't keep that symmetry.", "The formation energy is relative to α-U and bcc Mo.", "Another structure of this formula, one from Alexandria in space group P6/mmm, lies 43 meV per atom below the crystal. That structure has a formation energy of 0.045 eV per atom and 18.1 Å³ per atom, and is listed with 3 atoms in its primitive cell. On its own mesh of k-points, that structure's gap is zero in r²SCAN.", "Another structure of this formula, a measured one (COD 2310210) in space group I4/mmm, lies 2 meV per atom above the crystal, which counts as a tie, and has nearly the same volume.", "Against the structure on which the magnetic orders were first compared, the lowest one's relaxation strains the crystal by up to 6.0%."]}, "run_times": {"relaxation_and_ground_state": ["r²SCAN single point, 17 runs: from 6 s (3 atoms, 576 k-points, light settings) to 2.3 min (6 atoms, 288 k-points, spin-polarised, light settings) on 4 vCPUs (AMD EPYC), summing to 16 min.", "r²SCAN single point, 4 runs (6 atoms, 2,000 k-points, spin-polarised): 61 s to 20 min each on 16 vCPUs, summing to 39 min.", "r²SCAN relaxation, 2 runs (3 atoms, 800 k-points): 42 s (7 steps) and 2.1 min (spin-polarised, 8 steps) on 4 vCPUs (AMD EPYC).", "r²SCAN relaxation, 8 runs (spin-polarised): from 85 s (3 atoms, 4,000 k-points, 5 steps) to 3.4 min (6 atoms, 2,000 k-points, 6 steps) on 16 vCPUs (AMD EPYC), summing to 21 min.", "r²SCAN single point with band energies (6 atoms, 2,000 k-points, bands at 318 k-points, spin-polarised): 22 min on 16 vCPUs (AMD EPYC).", "r²SCAN single point with density of states (6 atoms, 162 k-points, 1,296-point k-mesh for the density of states, spin-polarised): 44 s on 16 vCPUs (AMD EPYC).", "r²SCAN+SOC single point with density of states (6 atoms, 162 k-points, 1,296-point k-mesh for the density of states): 3.4 min on 16 vCPUs (AMD EPYC).", "Together these used 24 vCPU-hours."]}}